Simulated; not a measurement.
{"material": "amorphous Al₇₅Si₁₆Y₉ oxynitride with 39% N", "nominal_atomic_percent": {"Al": 32.3, "N": 22.21, "O": 34.73, "Si": 6.89, "Y": 3.88}, "how_its_cells_were_made": "The learned potential PET-MAD-S 1.6 cooled 6 melts of about 101 atoms (starting temperature 3400 to 4100 K) at 75 to 90 K/ps, with its pressure corrected to DFT's, to 45% of their starting temperature, and then to 300 K in a few ps. VASP, in r²SCAN+rVV10 without spin, then relaxed each glass's atoms and volume at 0 K. Springs kept the hot anions from pairing. So fast a quench leaves more disorder than a real glass has, and the composition may really crystallise or unmix.", "cell": "Number 6 of 6. One cell's values scatter about the glass's.", "atoms_in_the_cell": {"Al": 33, "N": 22, "O": 35, "Si": 7, "Y": 3}, "structure": {"method": "A learned potential's quench, last relaxed in r²SCAN+rVV10 by our DFT code.", "cubic_cell_side_angstrom": 10.53, "positions_angstrom": {"Al": [[6.67, 1.76, 8.76], [4.94, 2.99, 3.58], [9.3, 6.1, 10.29], [9.33, 8.23, 5.46], [9.92, 1.95, 8.31], [7.77, 10.02, 3.61], [3.13, 5.39, 8.45], [5.75, 9.88, 9.17], [2.9, 0.54, 1.54], [0.79, 4.36, 9.0], [6.31, 8.88, 6.29], [2.45, 1.48, 4.48], [8.61, 6.89, 2.78], [8.63, 9.74, 8.16], [6.26, 4.99, 9.09], [5.77, 0.43, 1.5], [4.15, 7.86, 7.5], [4.1, 5.45, 1.62], [6.68, 5.06, 1.51], [2.78, 4.54, 4.79], [0.04, 1.75, 0.76], [0.72, 7.4, 9.11], [4.6, 3.38, 6.73], [7.52, 8.55, 0.48], [2.1, 3.32, 2.14], [8.65, 0.21, 0.74], [8.27, 3.47, 10.29], [3.46, 8.49, 2.38], [9.47, 3.86, 2.65], [1.1, 6.39, 1.89], [1.5, 8.77, 6.68], [10.15, 0.52, 5.63], [4.78, 10.35, 4.03]], "N": [[3.79, 7.02, 9.03], [1.16, 9.07, 8.45], [0.36, 2.95, 2.08], [5.61, 0.83, 10.25], [4.28, 10.1, 2.18], [0.55, 1.28, 9.58], [2.83, 3.81, 6.48], [5.11, 1.87, 7.59], [9.24, 6.39, 5.77], [0.3, 9.31, 5.45], [9.47, 7.01, 8.72], [3.06, 3.07, 3.73], [8.08, 8.44, 6.85], [2.78, 7.62, 6.29], [6.02, 8.31, 10.08], [3.73, 0.57, 5.41], [5.34, 5.56, 0.21], [0.17, 3.4, 7.58], [5.41, 7.25, 6.0], [10.17, 5.87, 3.05], [4.92, 9.55, 7.49], [7.36, 9.96, 1.81]], "O": [[4.8, 4.65, 8.01], [2.5, 4.06, 9.49], [7.26, 5.7, 7.54], [7.12, 0.09, 8.22], [6.3, 3.29, 9.72], [3.63, 5.96, 4.23], [8.53, 7.24, 1.07], [1.77, 7.94, 2.51], [8.3, 2.54, 8.66], [10.24, 0.09, 1.44], [9.08, 0.45, 4.25], [1.39, 5.94, 8.32], [2.38, 5.1, 1.84], [4.05, 7.25, 1.34], [5.23, 4.3, 2.41], [8.03, 3.96, 1.65], [5.66, 1.45, 3.11], [2.85, 0.7, 8.18], [9.57, 0.52, 7.28], [8.63, 9.54, 9.96], [8.75, 8.4, 3.74], [6.39, 9.81, 4.73], [8.76, 1.89, 0.49], [1.93, 0.49, 3.09], [0.96, 1.83, 5.5], [0.91, 4.57, 5.11], [7.07, 6.11, 3.05], [5.46, 3.72, 5.18], [8.93, 4.06, 4.39], [2.39, 10.19, 0.12], [7.71, 5.26, 10.15], [9.98, 4.36, 10.15], [0.49, 6.77, 0.29], [3.04, 2.23, 1.1], [4.07, 8.52, 4.03]], "Si": [[8.52, 6.75, 7.41], [1.21, 3.32, 6.35], [4.15, 0.54, 7.07], [1.65, 0.01, 9.23], [4.83, 7.15, 10.33], [9.98, 5.28, 4.7], [3.93, 7.31, 5.11]], "Y": [[4.06, 2.5, 9.66], [6.74, 5.49, 5.24], [0.37, 9.54, 3.1]]}}, "density": {"method": "The volume that VASP's r²SCAN+rVV10 gave after the learned potential's quench.", "known_error": "It was 4% from the measured density (root mean square) in 45 oxide glasses and dense films.", "g_per_cm3": 3.16}, "thermal_conductivity": {"method": "Calculated by the harmonic theory of Allen and Feldman, in r²SCAN+rVV10 without spin, by our plane-wave PAW DFT code. That relaxed the cell's atoms again at its volume, to 0.003 eV/Å, and found its force constants by perturbation theory, at 500 eV and Γ. They were interpolated to 4×4×4 wavevectors, with the long-ranged forces of the Born charges. A mode's diffusivity sums its couplings to the others by the heat flux, and we gave that sum's delta function a Gaussian's standard deviation of 1.6 meV, which is four spacings of the lower half of the modes. The modes have Bose–Einstein statistics, and the structure is frozen at every temperature. Anharmonicity, the long free paths of sound waves, any electrons' heat and a film's interfaces are left out.", "known_error": "It usually reads low, and it failed its check on films. For about 55 bulk oxide glasses at room temperature, it gave a median 0.8 of the measured value, and 0.65 to 1.1 for eight in ten. About a quarter of those were measured as diffusivities, which we multiplied by our own heat capacities. For 19 oxide and nitride films the median was 0.8 too, but that range was 0.5 to 1.6, and it predicted the changes between one laboratory's films no better than assuming none. In–Zn and In–Ga–Zn oxides read 0.45 to 0.75, and no oxide of Hf or Zr could be checked. Other temperatures are nearly unchecked, and the cold values can be much lower still, as Si₃N₄'s was at 100 K.", "at_300_k_w_per_m_k": 1.29, "along_x_y_and_z_at_300_k_w_per_m_k": [1.25, 1.27, 1.34], "by_temperature_w_per_m_k": {"100 K": 0.498, "150 K": 0.788, "200 K": 1.01, "250 K": 1.17, "300 K": 1.29, "400 K": 1.45, "500 K": 1.54, "600 K": 1.59}}, "dielectric_response": {"method": "Perturbation theory in r²SCAN+rVV10 by our DFT code, on a shifted 2×2×2 mesh, with the ions' part from the harmonic modes at Γ. One soft mode can dominate that part in a cell.", "known_error": "These weren't themselves checked against measurements. In 356 oxide cells both constants were a median 2% above those of a method in VASP, whose static constant erred by about 25% against measured oxides. That one was 1.6 to 1.8 times too high for five of nine films with much La or Zr, and only 0.4 to 0.6 of the four highest measured constants, those of Nb₂O₅, SrTa₂O₆, LaLuO₃ and a bismuth borate.", "electronic_dielectric_constant": 3.35, "static_dielectric_constant": 9.11, "mean_born_charges_e": {"Al": 2.69, "N": -2.28, "O": -2.02, "Si": 3.02, "Y": 3.66}}, "run_times": ["r²SCAN+rVV10 relaxation, perturbation theory with a field and Allen–Feldman sums in our DFT code (100 atoms): 387 s on 16 vCPUs (AMD EPYC)."]}